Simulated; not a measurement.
{"step": "Al(C2H5)(dmap)* → Al(C2H5)* + dmap*", "abbreviations": {"dmap": "1-dimethylamino-2-propoxide, C5H12NO"}, "face": "NiAl(110)", "about": "Part of a network of reactions for the thermal atomic layer deposition of NiAl on itself. The slab was cut from the crystal at rev-vdW-DF2's lattice (a = 2.881 Å), and is 6.2 Å thick, with its lowest 50% of atoms held and Al and Ni outermost. In rev-vdW-DF2 it had the lowest surface energy of 8 endings of 5 low-index faces that aren't polar, each in its smallest cell, at chemical potentials midway between those of the film's equilibria with its two neighbouring solids. In rev-vdW-DF2's tests of this slab with Cl, CO and an adatom, a finer k-mesh than the energies' moved an energy of adsorption by up to 0.02 eV (1.2%), a wider cell (where the site was the same) by 0.01 eV (1.1%), and more held layers by 0.04 eV (2.9%), where the percentages are of those energies' mean size.", "method": "Plane-wave PAW DFT in our DFT code. rev-vdW-DF2 made the structures and vibrations, from starts that learned potentials proposed, and r²SCAN+rVV10, optB88-vdW and RPBE are single points on those structures. optB88-vdW is close kin to rev-vdW-DF2, so their agreement shows little, and RPBE has no dispersion, so it binds large fragments too weakly. A star marks what is adsorbed. Each fragment is alone in its cell on a clean face, where a film that grows is crowded and rough. Energies are electronic, with no zero-point energy unless they say so. The slab is Al56Ni56, with its lowest 56 atoms held, in a cell of 1.64 nm² by 25 Å, with a dipole correction. Its k-mesh is 2×2 shifted for structures and 3×3 for energies, which are extrapolated from a Gaussian smearing of 0.2 eV. Each energy had a search for lower electronic states. rev-vdW-DF2's also tested for a magnet, and the other methods have spin only where it found one. Wavenumbers are with the slab held still, so by the reduced mass the stretch of a bond to one of its atoms is too low, by up to about half where that atom is much the lighter. Reactants and products are each at their lowest found, and apart, from runs that aren't among those timed here. Atoms count as bonded within 1.22 times the sum of their covalent radii plus 0.1 Å, and hollows of different stacking aren't told apart.", "search": "The learned potential PET-MAD began 64 scans, and refined the lowest, which it also tried at 24 other places. Another learned potential climbed from 32 copies of the lowest tops. DFT tried 3 of the lowest paths, and a lower one may exist. Moves between sites and conformers are taken to be faster than the step. One calculator jumped between all these structures, which is the likely cause of any warning on its trajectory's energy.", "known_errors": ["Against 15 barriers of small molecules on Ru, Rh, Ir and NiAl, derived from measurements (three are those of functionals that match molecular beams, one of them RPBE), the mean absolute error was 0.41 eV (46% of the mean size) in rev-vdW-DF2, 0.50 (55%) in r²SCAN+rVV10, 0.35 (39%) in optB88-vdW and 0.16 (18%) in RPBE. On average rev-vdW-DF2 put the 7 from the gas 0.56 eV (77%) too low, the 5 splittings on the surface 0.29 eV (31%) too low and the 3 recombinations 0.28 eV (22%) too high. In rev-vdW-DF2, 29 differences between them of over 0.2 eV (0.87 on average) were 58% off, and 86% had the right sign. So rev-vdW-DF2 missed our pass mark (0.2 eV and 25%, with differences under 50% off and 85% right in sign). RPBE met it. Trends between faces are barely tested. No measured case had a halogen, a precursor or a large ligand, or was on Mo or a silicide.", "In all 26 whole reactions that were checked against tabulated enthalpies (of metal halides, carbonyls and RuO₄), all four methods put the way from the gaseous precursor to the film too far uphill, by a mean 1.6 to 1.9 eV a molecule (47% to 57% of the mean size). Their spread doesn't show this error, and how it's shared among the steps is unknown.", "A random 162 steps were searched again on PET-MAD alone, about three times as hard and from another seed. In rev-vdW-DF2 its top was over 0.1 eV lower (about 14% of a typical barrier) in 24, and that much higher in 11. Only 10 of the lower ones were converged saddles that lead to the products, and those were at most 0.5 eV lower.", "As a test of the program alone, VASP made r²SCAN+rVV10 single points on the same structures for 1099 steps of smaller fragments without spin. Its barriers differed from our DFT code's by a mean 0.004 eV (0.6% of their mean size), and by at most 0.03."], "outcome": "The top is a saddle that was converged on DFT's forces, with a negative curvature along its mode. DFT relaxations from its two sides gave the structures before and after it. Those could stop at 0.05 eV/Å, so either may be a shelf and no true minimum. It's the highest point of a path of several stages, not all of which DFT followed.", "top_above_the_reactants_eV": {"rev-vdW-DF2": 1.1, "r²SCAN+rVV10": 1.21, "optB88-vdW": 1.11, "RPBE": 1.28, "range": "0.18 eV, 15% of their mean size (0.11 eV without RPBE)"}, "reaction_energy_eV": {"rev-vdW-DF2": 0.83, "r²SCAN+rVV10": 0.83, "optB88-vdW": 0.86, "RPBE": 0.88, "range": "0.05 eV, 6% of their mean size (0.03 eV without RPBE)", "signs": "agree"}, "rates": {"about": "By transition-state theory, at kT/h over the highest in free energy of the top and the two sides, with no tunnelling, diffusion or count of equivalent paths. Where two fragments meet, a constant is per site, and is to be multiplied by both coverages. The adsorbate's atoms vibrate harmonically on a rigid slab, with imaginary modes and those under 50 cm⁻¹ raised to that, which understates the entropy of what is loosely bound.", "°C": [200, 300, 400], "forward": {"rev-vdW-DF2_zero_point_change_to_the_top_eV": -0.04, "rev-vdW-DF2_prefactor_over_the_top_at_300_°C_per_s": "7.6e+12", "log10_rate_constant_per_s": {"rev-vdW-DF2": [1.5, 3.5, 4.9], "r²SCAN+rVV10": [0.3, 2.5, 4.1], "optB88-vdW": [1.5, 3.5, 4.9], "RPBE": [-0.3, 2.0, 3.7], "range": [1.8, 1.5, 1.2], "range_without_RPBE": [1.2, 1.0, 0.8]}}, "backward": {"rev-vdW-DF2_zero_point_change_to_the_top_eV": 0.0, "rev-vdW-DF2_prefactor_over_the_top_at_300_°C_per_s": "9.4e+11", "log10_rate_constant_per_s": {"rev-vdW-DF2": [9.0, 9.5, 9.9], "r²SCAN+rVV10": [7.9, 8.6, 9.1], "optB88-vdW": [9.4, 9.8, 10.1], "RPBE": [7.7, 8.5, 9.0], "range": [1.7, 1.3, 1.1], "range_without_RPBE": [1.5, 1.2, 1.0]}}}, "in_rev-vdW-DF2": {"apart": {"Al(C2H5)(dmap)*": "Al to 2 Al and 1 Ni; O to 1 Al", "Al(C2H5)*": "Al to 2 Al and 2 Ni", "dmap*": "O to 2 Al and 1 Ni; N to 1 Al"}, "along_the_path": {"before": {"eV_against_the_top_on_the_structures_mesh": -0.92, "parting_Al1–O15_Å": 1.84, "bonded": "Al to 2 Al and 2 Ni; O to 1 Al; N to 1 Al"}, "top": {"eV_against_the_top_on_the_structures_mesh": 0.0, "parting_Al1–O15_Å": 2.82, "bonded": "Al to 2 Al and 2 Ni; O to 2 Al; N to 1 Al"}, "after": {"eV_against_the_top_on_the_structures_mesh": -0.06, "parting_Al1–O15_Å": 3.31, "bonded": "Al to 2 Al and 2 Ni; O to 2 Al and 1 Ni; N to 1 Al"}}, "at_the_top": {"bonds_to_the_slab_Å": {"Al1–Ni(s)": [2.32, 2.43], "Al1–Al(s)": [2.69, 2.87], "O15–Al(s)": [1.94, 2.04], "N19–Al(s)": [2.25]}, "own_bonds_Å": {"Al1–C2": 1.98, "C2–C5": 1.54, "C9–C13": 1.52, "C13–O15": 1.45, "C13–C16": 1.52, "C16–N19": 1.48, "N19–C20": 1.48, "N19–C24": 1.48}, "bader_charge_e": -0.17, "bader_charges_e": {"Al1": 1.5, "C2": -0.67, "C5": 0.03, "C9": 0.01, "C13": 0.46, "O15": -1.4, "C16": 0.29, "N19": -1.08, "C20": 0.28, "C24": 0.29}, "work_function_eV": {"clean": 4.87, "with_it": 3.73}, "d_band_centre_of_the_bonded_atoms_when_clean_eV": -1.54, "largest_move_of_a_slab_atom_Å": 0.59, "wavenumbers_cm-1": "99i 54 61 67 85 93 120 133 144 151 158 180 200 215 230 250 252 284 289 313 341 411 447 464 487 564 566 607 816 820 894 909 913 929 974 992 1007 1039 1068 1077 1116 1157 1165 1175 1207 1227 1261 1300 1325 1356 1363 1368 1384 1391 1405 1417 1422 1427 1431 1434 1443 1445 1449 1453 2898 2904 2904 2909 2926 2931 2933 2955 2965 2979 2981 2992 3003 3005 3009 3020 3041", "structure_Å": "Al1 0.00 0.00 1.72; C2 0.14 0.35 3.67; H3 -0.43 -0.36 4.29; H4 -0.38 1.32 3.79; C5 1.59 0.47 4.16; H6 2.13 -0.49 4.10; H7 1.64 0.80 5.21; H8 2.16 1.20 3.56; C9 2.21 -3.50 3.19; H10 2.37 -3.65 4.27; H11 2.89 -2.71 2.84; H12 2.46 -4.43 2.66; C13 0.76 -3.12 2.95; H14 0.52 -2.22 3.55; O15 0.48 -2.78 1.57; C16 -0.19 -4.24 3.31; H17 -0.24 -4.38 4.41; H18 0.17 -5.18 2.85; N19 -1.55 -4.00 2.76; C20 -2.38 -5.19 3.04; H21 -2.45 -5.35 4.13; H22 -3.39 -5.03 2.65; H23 -1.94 -6.07 2.56; C24 -2.19 -2.82 3.38; H25 -2.24 -2.94 4.48; H26 -1.65 -1.91 3.14; H27 -3.21 -2.73 2.98; Al(s) 1.31 -1.93 0.04; Al(s) -1.21 1.54 -0.12; Ni(s) -1.18 -0.97 -0.16; Ni(s) 1.22 0.58 -0.16; Al(s) -1.14 -3.53 0.59"}}, "notes": ["Whatever has over nine atoms other than H is in a wider cell than the rest. Each energy is taken against its own cell's clean slab."], "run_times": ["a search for a fragment's poses with the learned potential PET-MAD (139 atoms): 986 s on 16 vCPUs (AMD EPYC).", "a search for a step's saddles with the learned potential PET-MAD (139 atoms): 8,357 s on 16 vCPUs (Intel Xeon).", "rev-vdW-DF2 search for a saddle and its ends in our DFT code, with the learned potential PET-MAD choosing the steps (139 atoms): 1,370 s on 16 vCPUs (AMD EPYC).", "rev-vdW-DF2 relaxation of a slab in our DFT code (112 atoms): 39 s on 16 vCPUs (AMD EPYC).", "rev-vdW-DF2 single point on a slab in our DFT code, with a search for lower electronic states, 3 runs (112 to 139 atoms): 30 to 514 s each on 16 vCPUs (AMD EPYC).", "r²SCAN+rVV10 single point on a slab in our DFT code, with a search for lower electronic states, 2 runs (112 to 139 atoms): 181 to 326 s each on 16 vCPUs (AMD EPYC).", "optB88-vdW single point on a slab in our DFT code, with a search for lower electronic states, 2 runs (112 to 139 atoms): 49 to 71 s each on 16 vCPUs (AMD EPYC).", "RPBE single point on a slab in our DFT code, with a search for lower electronic states, 2 runs (112 to 139 atoms): 39 to 78 s each on 16 vCPUs (AMD EPYC).", "searches for saddles and their ends with a learned potential, and not DFT (139 atoms): 33 s on one shared H100.", "rev-vdW-DF2 force constants of an adsorbate by finite differences in our DFT code, 5 runs (139 atoms): 740 to 2,360 s each on 16 vCPUs (AMD EPYC, Intel Xeon)."]}